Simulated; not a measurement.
{"formula": "CsTaB2O6", "space_group": "Pmn2_1", "property": "surface energy and band edges", "of": {"face": "(0 1 0)", "termination": "O, with Cs at 0.21 Å and Ta at 1.87 Å beneath it as cut"}, "method": {"name": "r²SCAN on a slab, with HSE06 for the band edges that are marked so", "program": "dft", "known_error": "In our tests on ten faces, ionisation energies were on average 0.4 eV off in HSE06 and 0.8 in r²SCAN, and up to 1.1 and 1.7 too low (MgO), and seven faces' affinities 0.3 and 0.4 eV off on average, and up to 0.9 and 1.2; the surface energy is untested."}, "notes": ["The cut isn't flat, but goes round some atoms.", "The cut breaks 13.4 Cs–O (3.13 to 3.60 Å) and 2.7 Ta–O (2.04 Å) bonds per nm², for the two new faces together.", "The slab is bare and stoichiometric. A learned potential (PET-OMat) chose its cut and starting positions, from which r²SCAN relaxed it, with its middle held. A reconstruction may have been missed.", "The values leave out spin–orbit coupling.", "The remaining notes are on the crystal's structure and ground state.", "In a wide-gap oxide of Ti, V, Nb, Ta, Mo or W, the gap in r²SCAN is typically 0 to 15% below the measured edge of absorption, by our tests."], "caution": "Some of these results are doubtful; see the notes after them.", "structure": {"cell": {"a": 7.606, "b": 3.91, "c": 9.834}, "sites": [["Cs", "2a", 0, -0.0164, 0], ["Ta", "2a", 0, 0.5592, 0.3852], ["B", "4b", 0.1626, 0.4938, 0.6741], ["O", "2a", 0, 0.0382, 0.3827], ["O", "2a", 0, 0.4806, 0.7402], ["O", "4b", 0.1756, 0.5334, 0.5378], ["O", "4b", 0.1914, 0.5368, 0.2517]], "relaxed_in": "r²SCAN", "starting_structure": "a measured one from the Crystallography Open Database", "slab": {"atoms": 100, "thickness_A": 19.6, "surface_cell": {"a": 7.61, "b": 9.83, "gamma": 90.0}}}, "values": {"surface_energy_J_per_m2": 0.49, "ionisation_energy_eV": 5.87, "electron_affinity_eV": 1.91, "ionisation_energy_hse06_eV": 6.64, "electron_affinity_hse06_eV": 1.67, "gap_at_face_eV": 3.96, "tensile_surface_stress_averaged_over_directions_N_per_m": 1.3, "outer_atoms_move_out_from_slab_middle_A": {"O": -0.04}}, "ground_state": {"method": "r²SCAN", "program": "dft", "energy_above_hull_meV_per_atom": 0, "magnetic_order": "none"}, "notes_on_the_results": {"notes": ["The surface stress isn't converged with thickness: a thinner slab gives 1.6 N/m."]}, "run_times": {"this_property": ["The learned potential PET-OMat, first guess at the structure, which DFT may not use (20 atoms): 8 s on 4 vCPUs (Intel Xeon).", "The learned potential PET-OMat, screening and relaxations of candidate slabs, 3 runs (at most 128 atoms): from 6.4 min (1 face) to 16 min (13 faces) on 16 vCPUs (AMD EPYC), summing to 29 min.", "r²SCAN relaxation in a fixed cell (60 atoms, 6 k-points, cell with vacuum, 9 steps): 62 s on 16 vCPUs (AMD EPYC).", "r²SCAN single point, 2 runs: 23 s (20 atoms, 63 k-points) and 81 s (60 atoms, 9 k-points, cell with vacuum) on 4 vCPUs (Intel Xeon).", "r²SCAN relaxation in a fixed cell, 7 runs (cell with vacuum): from 34 s (40 atoms, 10 k-points, 7 steps) to 87 s (100 atoms, 4 k-points, 11 steps) on 16 vCPUs (AMD EPYC), summing to 7.0 min.", "r²SCAN single point, 9 runs (cell with vacuum): from 15 s (40 atoms, 18 k-points) to 42 s (100 atoms, 9 k-points) on 16 vCPUs (AMD EPYC), summing to 4.0 min.", "r²SCAN single point, 4 runs: from 17 s (20 atoms, 72 k-points) to 39 s (60 atoms, 4 k-points, cell with vacuum) on 4 vCPUs (AMD EPYC), summing to 1.8 min.", "r²SCAN single point with band energies, 4 runs (cell with vacuum): from 58 s (60 atoms, 18 k-points, bands at 21 k-points) to 97 s (100 atoms, 9 k-points, bands at 14 k-points) on 16 vCPUs (AMD EPYC), summing to 5.5 min.", "r²SCAN single point with band energies, 2 runs (20 atoms, bands at 1 k-point): 11 s (20 k-points) and 13 s (32 k-points) on 4 vCPUs (AMD EPYC).", "HSE06 single point with band energies (20 atoms, 20 k-points, bands at 3 k-points): 13 s on 16 vCPUs (AMD EPYC 9R45).", "HSE06 single point, 4 runs (cell with vacuum): from 70 s (40 atoms, 8 k-points) to 79 s (60 atoms, 4 k-points) on 16 vCPUs (AMD EPYC), summing to 5.0 min.", "Together these used 14 vCPU-hours.", "These runs were for 4 cuts of its faces together."]}}